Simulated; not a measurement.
{"formula": "Li2O2", "space_group": "P6_3/mmc", "property": "electric field gradients and quadrupole couplings", "method": {"name": "r²SCAN", "program": "dft", "known_error": "In our tests on 74 crystals, 83 quadrupole couplings of various elements lay typically 10% from the measured ones, and within 25% four times in five, though small ones can be far off."}, "notes": ["The gradients are for atoms at rest. Vzz is the tensor's principal value of largest size. A coupling is the size of eQVzz/h, for the isotope's tabulated quadrupole moment Q (Stone, IAEA, INDC(NDS)-0833, 2021). A site's number counts its element's sites in the structure's order.", "The remaining notes are on the crystal's structure and ground state.", "The gap in r²SCAN is typically 20 to 30% too narrow, by our tests."], "values": {"sites": {"Li1": {"Vzz_1e21_V_per_m2": 0.0}, "Li2": {"Vzz_1e21_V_per_m2": -0.063, "asymmetry": 0.0, "Vzz_axis": "along c", "isotope": "7Li", "quadrupole_coupling_size_MHz": 0.061, "highest_NQR_line_MHz": 0.031}, "O": {"Vzz_1e21_V_per_m2": 30.7, "asymmetry": 0.0, "isotope": "17O", "quadrupole_coupling_size_MHz": 19.0, "highest_NQR_line_MHz": 5.7}}}, "structure": {"cell": {"a": 3.112, "c": 7.595}, "sites": [["Li", "2a", 0, 0, 0], ["Li", "2c", "1/3", "2/3", 0.25], ["O", "4f", "1/3", "2/3", 0.6494]], "relaxed_in": "r²SCAN", "starting_structure": "a calculated one from the Materials Project"}, "ground_state": {"method": "r²SCAN", "program": "dft", "energy_above_hull_meV_per_atom": 0, "magnetic_order": "none"}, "notes_on_the_results": {"notes": ["At Li1, Vzz is under 0.005 in size, and is counted as zero."]}, "run_times": {"this_property": ["r²SCAN single point with electric field gradients (8 atoms, 720 k-points): 4 s on 4 vCPUs (Intel Xeon)."]}}